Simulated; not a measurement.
{"formula": "ErBiW2O9", "space_group": "Pnma", "property": "relaxed structure and ground state", "method": {"name": "rVV10", "program": "VASP 6.6.1", "in_general": "The crystal is relaxed with density functional theory in VASP, a plane-wave PAW code, using rVV10, a nonlocal van der Waals functional, with spin. DFT starts from a learned potential's guess (PET-MAD or PET-OMat) where that lies near the starting structure, and from the starting structure too where the guess goes far. A few collinear magnetic orders are tried wherever a moment survives, and the relaxation keeps the starting symmetry unless such an order lowers it. All this is at 0 K, for perfectly ordered crystals, without zero-point energy, spin–orbit coupling or a Hubbard U. VASP gives the energies, forces and stresses, and our own optimiser moves the atoms and the cell, with the stress corrected for the finite cutoff.", "caveats": ["Holding 4f in the core can leave false steps in formation energy against La and Lu, which keep it in the valence. We haven't measured them in rVV10. A frozen 4f shell overstates the lanthanides' contraction. In our r²SCAN tests against measured cells, insulators' volumes were typically 2% too large with Pr or Nd and 1 to 2% too small with Dy to Tm, against 0.5% too large with Y, La or Lu.", "Spin–orbit coupling, which is left out, may narrow this gap. In our tests on 266 insulators with bismuth, pooled over methods from PBE and r²SCAN to hybrids and G₀W₀, it took 0.45 eV off the gap in the median, and up to 1.7.", "Our PAW files hold the 4f electrons of Er in the core, as those of a trivalent ion, so its 4f moments and levels are left out unless a method treats that shell by name."]}, "notes": ["Er is calculated as trivalent, with its 4f electrons held in the core, so their moment and levels are left out.", "Holding 4f in the core can leave false steps in formation energy against La and Lu, which keep it in the valence. We haven't measured them in rVV10. A frozen 4f shell overstates the lanthanides' contraction. In our r²SCAN tests against measured cells, insulators' volumes were typically 2% too large with Pr or Nd and 1 to 2% too small with Dy to Tm, against 0.5% too large with Y, La or Lu."], "values": {"volume_Å3_per_atom": 14.04, "density_g_per_cm3": 8.08, "formation_energy_eV_per_atom": -2.515, "band_gap_eV": 2.69, "least_direct_gap_eV": 2.99, "magnetic_order_without_4f_moments": "none"}, "structure": {"cell": {"a": 32.302, "b": 5.705, "c": 3.963}, "sites": [["Er", "4c", 0.1679, 0.25, 0.2402], ["Bi", "4c", 0.0279, 0.25, 0.7716], ["W", "4c", 0.2935, 0.25, 0.2967], ["W", "4c", 0.4195, 0.25, 0.7904], ["O", "4c", 0.2384, 0.25, 0.2321], ["O", "4c", 0.2972, 0.25, 0.753], ["O", "4c", 0.4256, 0.25, 0.2507], ["O", "8d", 0.0296, 0.5197, 0.244], ["O", "8d", 0.1145, 0.5004, 0.2408], ["O", "8d", 0.1787, 0.0284, 0.7361]], "relaxed_in": "rVV10", "starting_structure": "a calculated one from the Materials Project", "before_relaxation": {"space_group": "Pnma", "cell": {"a": 32.713, "b": 5.749, "c": 3.916}, "sites": [["Er", "4c", 0.1672, 0.25, 0.2399], ["Bi", "4c", 0.0267, 0.25, 0.7732], ["W", "4c", 0.2934, 0.25, 0.2684], ["W", "4c", 0.42, 0.25, 0.7629], ["O", "4c", 0.2382, 0.25, 0.2359], ["O", "4c", 0.2977, 0.25, 0.7479], ["O", "4c", 0.4267, 0.25, 0.2486], ["O", "8d", 0.0294, 0.5198, 0.2442], ["O", "8d", 0.1143, 0.5002, 0.2429], ["O", "8d", 0.1787, 0.0309, 0.7379]]}}, "notes_on_the_results": {"notes": ["Relaxed ErBiW₂O₉: space group Pnma, 52 atoms in the primitive cell, 14.04 Å³ per atom, 8.08 g/cm³", "Neighbours: Er has 7 O at 2.24 to 2.39 Å [2 more O at 3.07 Å]. Bi has 6 O (2 at 2.28, 2 at 2.42 and 2 at 2.60 Å). W1 has 5 O (4 at 1.80 to 1.84 and 1 at 2.16 Å) [WO₅ trigonal bipyramid]. W2 has 6 O (3 at 1.81 to 1.83 and 3 at 2.11 to 2.15 Å) [WO₆ octahedron, uneven bonds, angles 77 to 104°]. O1 and O5 have 1 W at 1.80 to 1.81 Å and 1 Er at 2.24 to 2.28 Å. O2 and O3 have 2 W (1 at 1.81 to 1.83 and 1 at 2.15 to 2.16 Å) (169 to 173° apart). O4 has 1 W at 2.11 Å and 3 Bi (1 at 2.28, 1 at 2.42 and 1 at 2.60 Å). O6 has 1 W at 1.84 Å and 2 Er at 2.36 and 2.39 Å. The shortest Bi–W distance is 3.51 Å, Er–W 3.58 Å, Bi–Bi 3.83 Å, Er–Er 3.96 Å and W–W 3.96 Å.", "Formation energy: −2.515 eV per atom, from hcp Er (space group P6_3/mmc), rhombohedral Bi (space group R-3m), bcc W (space group Im-3m) and O₂ molecules.", "Magnetism: no moments survive from a start with parallel spins. Er's 4f moment is left out, since its 4f electrons are held in the core.", "Band gap (rVV10): 2.69 eV, indirect, from the zone-boundary point k = (0, 0.5, 0.5) to Γ. The least direct gap is 2.99 eV, at a point near k = (0, 0.24, 0). Spin–orbit coupling, which is left out, may narrow this gap. In our tests on 266 insulators with bismuth, pooled over methods from PBE and r²SCAN to hybrids and G₀W₀, it took 0.45 eV off the gap in the median, and up to 1.7. Here k is in the reciprocal axes of the conventional cell."]}, "run_times": {"this_calculation": ["The learned potential PET-OMat, first guess at the structure, which DFT may not use (52 atoms): 13 s on 4 vCPUs (AMD EPYC).", "VASP, rVV10 single point, 2 runs (52 atoms): 13 min (18 k-points, spin-polarised, light settings) and 16 min (36 k-points) on 32 vCPUs (AMD EPYC).", "The learned potential PET-OMat, finite-difference Hessian to precondition DFT's relaxation (52 atoms): 21 s on 4 vCPUs (AMD EPYC).", "VASP, rVV10 relaxation (52 atoms, 18 k-points, 9 steps): 65 min on 32 vCPUs (Intel Xeon).", "VASP, rVV10 single point with band energies (52 atoms, 20 k-points, bands at 105 k-points): 90 min on 32 vCPUs (AMD EPYC).", "Together these used 98 vCPU-hours."]}}